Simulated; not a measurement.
{"formula": "Ca2Pd2Al3", "space_group": "C2/m", "property": "Bader charges", "method": {"name": "r²SCAN, with Bader's analysis of the density", "program": "our DFT code", "known_error": "In our tests on over 100 crystals, our DFT code's and VASP's mean charges of an element differed by 0.01 e in the median, and by about 0.3 e at most, in perchlorates, where our DFT code's match a calculation with all the electrons."}, "notes": ["Sites are numbered by element in the order of the structure's list, and are given only where an element's atoms differ by 0.05 e or more.", "A Bader charge is not an oxidation state: in a salt it's usually smaller, and in an alloy it also counts how the atoms share the space.", "Our own script averages the atoms' charges, and gives any maximum of the density on a bond between two like atoms of a non-metal or metalloid to those atoms.", "Electrons between the atoms, as in an electride, count as an atom's unless the density has a maximum there."], "structure": {"cell": {"a": 10.626, "b": 4.187, "c": 7.276, "beta": 117.9}, "sites": [["Ca", "4i", 0.3604, 0, 0.2305], ["Pd", "4i", 0.3732, 0, 0.7938], ["Al", "2a", 0, 0, 0], ["Al", "4i", 0.1512, 0, 0.4377]], "relaxed_in": "r²SCAN", "starting_structure": "a calculated one from the Alexandria database"}, "values": {"mean_charges_e": {"Ca": 1.36, "Pd": -2.7, "Al": 0.89}, "charges_of_unlike_sites_e": {"Al1": 1.13, "Al2": 0.77}, "mean_basin_volumes_Å3": {"Ca": 14.8, "Pd": 33.0, "Al": 15.8}}, "ground_state": {"method": "r²SCAN", "program": "our DFT code", "energy_above_hull_meV_per_atom": 1, "magnetic_order": "none"}, "run_times": {"this_property": ["Our DFT code, r²SCAN single point with Bader charges (7 atoms, 672 k-points): 10 s on 16 vCPUs (AMD EPYC)."]}}